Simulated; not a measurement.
{"formula": "Ba2Pt3IrO12", "space_group": "C2/m", "property": "relaxed structure and formation energy", "method": {"name": "r²SCAN", "program": "Our DFT code, and our DFT code for spin–orbit coupling, in r²SCAN's locally collinear form", "known_error": "On oxides and halides in our tests, it missed measured formation enthalpies by 0.07 eV per atom and volumes by 1% on average. Its competing phases and elements may have used any of our builds. Put on one zero, their energies agreed within 0.13 meV per atom in nine of ten, but about one magnetic run in fifty ended in another state."}, "notes": ["The values with spin–orbit coupling rest on a further run, with no atom moved and the spins started along c. All the others leave it out. In our tests on six compounds, our DFT code and VASP differed by 0.01 eV per atom on average in the coupling's effect on the formation energy.", "The hull is built from a list of measured and predicted phases of these elements, in the same method. Most of those were relaxed by a learned potential and then loosely by DFT, which in a few left the potential's cell as it was.", "In our tests the cohesive energies of 22 transition metals missed by 0.4 eV per atom on average, and a compound carries its elements' errors in proportion.", "The states at the Fermi level are averaged over about 0.1 eV.", "A label such as Pt1 counts that element's sites, in the structure's order.", "The formation energy is relative to bcc Ba, fcc Pt, fcc Ir and O₂ molecules.", "Our list of phases has no other structure of this formula, so none was compared.", "Without a U, r²SCAN can turn an insulating oxide or halide with moments into a metal.", "r²SCAN can give a metal moments that are too large, or that the real one lacks, and can choose the wrong order."], "caution": "Some of these results are doubtful; see the notes after them.", "values": {"formation_energy_eV_per_atom": -1.219, "energy_above_hull_meV_per_atom": 46, "cohesive_energy_eV_per_atom": 4.68, "band_gap_eV": 0.0, "states_at_fermi_level_per_eV_per_atom": 0.26, "unenhanced_sommerfeld_coefficient_mJ_per_K2_per_mol_of_atoms": 0.61, "density_g_per_cm3": 8.4, "volume_Å3_per_atom": 13.67, "magnetic_order": "ferromagnetic", "kind_of_order_is_decided_in_this_method": false, "net_moment_μB_per_formula_unit": 1.31, "formation_energy_with_spin_orbit_eV_per_atom": -1.244, "band_gap_with_spin_orbit_eV": 0.0, "states_at_fermi_level_with_spin_orbit_per_eV_per_atom": 0.28, "dimensions_of_bonding": 3, "is_polar": false, "nearest_neighbours_Å": {"Ir–O": 1.88, "Pt–O": 1.95, "Ba–O": 2.88}, "neighbours": {"Ba": "11 O at 2.88 to 3.39 Å [2 more O at 3.53 Å]", "Pt1 and Pt2": "6 O at 1.95 to 2.00 Å [PtO₆ octahedron, angles 77 to 103°]", "Ir": "6 O (2 at 1.88 and 4 at 1.93 Å) [IrO₆ octahedron, angles 75 to 105°]", "O1": "1 Ir at 1.88 Å, 1 Pt at 2.00 Å (Ir–O–Pt 130°) and 1 Ba at 2.97 Å", "O2 and O4": "2 Pt at 1.96 to 1.97 Å (126 to 127° apart) and 2 Ba (1 at 2.88 to 2.89 and 1 at 3.27 to 3.39 Å)", "O3": "1 Ir at 1.93 Å, 1 Pt at 1.95 Å (Ir–O–Pt 131°) and 2 Ba at 2.94 and 3.28 Å"}, "shortest_distances_of_other_pairs_Å": {"Pt–Pt": 3.5, "Pt–Ir": 3.52}, "lowest_mixture_of_other_formulas": [{"formula": "Ba2Pt7O18", "space_group": "P-1", "share_of_atoms": 0.643, "formation_energy_eV_per_atom": -1.025, "structure_is_by_analogy": true}, {"formula": "Ba3Ir2O9", "space_group": "R-3c", "share_of_atoms": 0.222, "formation_energy_eV_per_atom": -1.912, "structure_is_from": "Alexandria"}, {"formula": "Ba4Ir6O19", "space_group": "I23", "share_of_atoms": 0.115, "formation_energy_eV_per_atom": -1.574, "structure_is_by_analogy": true}, {"formula": "O2", "space_group": "C2/m", "share_of_atoms": 0.02, "formation_energy_eV_per_atom": -0.028, "structure_is_from": "the Materials Project"}], "energy_above_that_mixture_meV_per_atom": 46}, "structure": {"cell": {"a": 12.125, "b": 7.01, "c": 7.044, "beta": 124.74}, "sites": [["Ba", "4i", 0.38, 0, 0.6271], ["Pt", "2a", 0, 0, 0], ["Pt", "4e", 0.25, 0.25, 0], ["Ir", "2c", 0, 0, 0.5], ["O", "4i", 0.0819, 0, 0.3399], ["O", "4i", 0.3321, 0, 0.039], ["O", "8j", 0.1096, 0.2181, 0.6722], ["O", "8j", 0.1378, 0.1976, 0.1152]], "relaxed_in": "r²SCAN", "before_relaxation": {"source": "a calculated one from the Alexandria database", "space_group": "R-3m", "cell": {"a": 7.149, "c": 17.559}, "sites": [["Ba", "6c", 0, 0, 0.3546], ["Pt", "9d", 0.5, 0, 0.5], ["Ir", "3a", 0, 0, 0], ["O", "18h", 0.1328, 0.8672, 0.9435], ["O", "18h", 0.1344, 0.8656, 0.2045]]}}, "notes_on_the_results": {"notes": ["DFT reaches this structure both by itself and after a learned potential has taken the relaxation's first steps. No distortion of lower symmetry was looked for, except any that an order of spins or orbitals brings, so the crystal may be unstable against one.", "With the coupling, single spins ended up to 169° from their starting order and axis, so its changes include that.", "With spin–orbit coupling, Ir's spin density can point many ways within each atom, and r²SCAN has no unique form for that. The run with it takes the locally collinear form, which follows the spin's direction at each point. The gap and Ir's spin can depend strongly on that choice, and on the code. The projected form, which is our DFT code's default and takes only the spin along one axis, tends to give narrower gaps, and the multicollinear form wider ones. None is known to be the most accurate. We haven't tested this form's energies or densities of states against another code.", "The crystal's relaxation began in space group R-3m with 18 atoms in the primitive cell, and didn't keep that symmetry.", "Through its 11 O, Ba shares faces with 1 Ba and 1 Pt, edges with 3 Ba, 6 Pt and 2 Ir, and corners with 2 Pt and 1 Ir. Through its 6 O, Pt1 shares faces with 2 Ba, and corners with 4 Ba, 4 Pt (Pt–O–Pt 126°) and 2 Ir. Through its 6 O, Pt2 shares edges with 6 Ba, and corners with 4 Pt (Pt–O–Pt 126 to 127°) and 2 Ir. Through its 6 O, Ir shares edges with 4 Ba, and corners with 2 Ba and 6 Pt.", "The magnetic order is undecided, since the lowest states are too close to rank with confidence."]}, "run_times": {"relaxation_and_ground_state": ["The learned potential PET-MAD, first guess at the structure, which DFT may not use (18 atoms): 10 s on 4 vCPUs (Intel Xeon).", "Our DFT code, r²SCAN single point, 10 runs (18 atoms): from 4 s (4×4×4 k-mesh, light settings) to 20 s (50 k-points, spin-polarised) on 4 vCPUs (AMD EPYC), summing to 2.3 min.", "Our DFT code, r²SCAN single point, 27 runs (spin-polarised): from 7 s (36 atoms, 32 k-points, light settings) to 42 s (36 atoms, 196 k-points) on 16 vCPUs (AMD EPYC), summing to 8.4 min.", "Our DFT code, r²SCAN relaxation, 20 runs (spin-polarised): from 10 s (18 atoms, 4×4×4 k-mesh, 7 steps) to 2.6 min (18 atoms, 162 k-points, 21 steps) on 16 vCPUs, summing to 20 min.", "Our DFT code, r²SCAN single point with band energies (18 atoms, 392 k-points, bands at 290 k-points, spin-polarised): 46 s on 16 vCPUs (AMD EPYC).", "Our DFT code, r²SCAN single point (18 atoms, 4×4×4 k-mesh, with the density of states on a finer mesh, spin-polarised): 3.8 min on 4 vCPUs (Intel Xeon).", "Our DFT code, r²SCAN+SOC single point (18 atoms, 4×4×4 k-mesh, with the density of states on a finer mesh): 53 min on 4 vCPUs (Intel Xeon).", "Together these used 12 vCPU-hours."]}}